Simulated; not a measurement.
{"material": "amorphous Si₀.₅Zn₀.₅O₀.₉₁N₀.₃₉ on Si", "family": "amorphous insulators on silicon, germanium and other cubic channels", "design": {"channel": "Si", "host": "Zn", "guest": "Si", "share": 0.5, "nitrogen": 0.3}, "what": "one cell of amorphous Si₀.₅Zn₀.₅O₀.₉₁N₀.₃₉", "formula": "Zn28N22O51Si28", "method": "Quenched from the melt with the learned potential PET-MAD, which also gave the vibrations, and relaxed with its cell in r²SCAN (our DFT code). The gap with vibrations is from one snapshot, so its difference from the gap at rest is noisy. A gap is at Γ. It passes over one filled level for every 20 anions, and up to as many empty ones that are spread over fewer than ten atoms. The optical permittivity is from r²SCAN in VASP.", "check_against_measurements": {"summary": "This method failed its check, against internal photoemission from one group on 12 channels and photoemission from seven groups on silicon. Between channels, a change in the insulator's conduction edge over the channel's valence edge was 0.68 eV off (root mean square), where 0.5 was allowed and predicting no change gives 0.70. A change of insulator was 0.69 eV off for electrons, against 0.64, and 0.87 for holes, against 0.92. Without silica, both were about twice as far off as predicting no change. Against internal photoemission, the conduction edges of insulators other than silica lay 0.5 eV too low on silicon, on average, and 0.5 eV too high on germanium. Barriers for holes were 0.7 eV too high on average, and Al₂O₃'s and HfO₂'s on silicon 0.9 to 2.3 eV too high. Nine of the alloy channels weren't compared, SiGe among them. The channel's gap, which the barrier for electrons subtracts, is unchecked, as are the density, the permittivity and the bonds.", "properties": {}}, "caveats": ["By our own rule, a cell is partly crystallised if its cations' strongest Bragg peak is over half a perfect crystal's. Glassy ones have 0.15 to 0.4 of it, and some lie between.", "The hybrid's gaps of these glasses can miss those of real films by about 2 eV either way. Silica's is 9.9 eV against a measured 8.9 (Afanas'ev and Stesmans, 2000)."], "quench_ps": 14.7, "partly_crystallised": false, "density_g_cm3": 3.689, "optical_permittivity_zz": 3.206, "gap_ev": {"r2scan": 2.457, "hse06": 3.48, "dielectric_dependent_pbe0": 4.769, "dielectric_dependent_pbe0_with_vibrations": 4.544}, "cations": {"Si": {"anions_around": 4.0, "median_bond_angstrom": 1.653}, "Zn": {"anions_around": 3.464, "median_bond_angstrom": 1.974}}, "largest_force_left_ev_angstrom": 0.058, "structure_from_learned_potential": {"lattice_angstrom": [[11.973, 0.0, 0.0], [0.0, 11.973, 0.0], [0.0, 0.0, 11.973]], "sites_fractional": [["O", 0.9127, 0.568, 0.0252], ["O", 0.3198, 0.5165, 0.1048], ["Si", 0.9091, 0.5194, 0.8963], ["N", 0.5456, 0.4297, 0.8952], ["O", 0.5392, 0.5959, 0.3077], ["Zn", 0.6836, 0.6999, 0.6552], ["O", 0.367, 0.0203, 0.6986], ["O", 0.6314, 0.1036, 0.6151], ["O", 0.6193, 0.2688, 0.4685], ["Si", 0.886, 0.0543, 0.465], ["O", 0.2359, 0.5578, 0.9108], ["Si", 0.9105, 0.1655, 0.1047], ["O", 0.0023, 0.1208, 0.4601], ["Si", 0.9597, 0.4334, 0.5209], ["O", 0.6238, 0.8453, 0.6932], ["Si", 0.1058, 0.0577, 0.7526], ["O", 0.1356, 0.0312, 0.6222], ["Zn", 0.0458, 0.3531, 0.0339], ["Si", 0.8152, 0.9862, 0.2298], ["O", 0.3168, 0.013, 0.2811], ["Si", 0.2247, 0.2521, 0.8494], ["Si", 0.2957, 0.6198, 0.0152], ["Si", 0.9978, 0.8321, 0.1151], ["Si", 0.2247, 0.4751, 0.1944], ["O", 0.9902, 0.808, 0.9827], ["N", 0.6903, 0.9198, 0.2359], ["Si", 0.5577, 0.5829, 0.4437], ["N", 0.4284, 0.293, 0.6047], ["N", 0.038, 0.16, 0.1686], ["Zn", 0.7175, 0.9678, 0.6585], ["Si", 0.2838, 0.3134, 0.3757], ["N", 0.421, 0.2833, 0.3714], ["O", 0.6765, 0.6263, 0.4923], ["N", 0.8353, 0.5341, 0.2464], ["O", 0.911, 0.0953, 0.9808], ["N", 0.268, 0.7617, 0.6737], ["O", 0.9587, 0.7157, 0.1798], ["O", 0.3325, 0.1628, 0.8596], ["Zn", 0.2554, 0.9191, 0.6102], ["Si", 0.9273, 0.6518, 0.6736], ["Zn", 0.9999, 0.3138, 0.7639], ["Zn", 0.6478, 0.564, 0.1954], ["O", 0.6012, 0.0603, 0.3963], ["Zn", 0.1066, 0.1975, 0.562], ["Zn", 0.4851, 0.3637, 0.7354], ["Zn", 0.4944, 0.588, 0.8715], ["Si", 0.165, 0.6709, 0.6368], ["N", 0.9117, 0.5559, 0.5752], ["O", 0.2285, 0.5593, 0.3029], ["O", 0.2591, 0.3491, 0.2395], ["N", 0.5142, 0.0701, 0.1833], ["O", 0.6262, 0.5863, 0.7605], ["N", 0.3995, 0.7001, 0.9536], ["Zn", 0.065, 0.1692, 0.3207], ["Si", 0.5766, 0.9808, 0.288], ["Zn", 0.8036, 0.3954, 0.1588], ["O", 0.5756, 0.841, 0.9946], ["O", 0.2698, 0.4238, 0.4572], ["O", 0.044, 0.7306, 0.6539], ["O", 0.2222, 0.7027, 0.0908], ["Zn", 0.7275, 0.3742, 0.5693], ["N", 0.8927, 0.3029, 0.0702], ["Zn", 0.3872, 0.6634, 0.6233], ["N", 0.7853, 0.4587, 0.8776], ["Zn", 0.8028, 0.3099, 0.9365], ["Si", 0.3524, 0.9031, 0.3575], ["Zn", 0.319, 0.793, 0.819], ["N", 0.6573, 0.3564, 0.7088], ["Zn", 0.676, 0.8215, 0.1167], ["Zn", 0.8151, 0.5633, 0.426], ["N", 0.4138, 0.9213, 0.8817], ["Si", 0.6665, 0.4611, 0.8084], ["O", 0.1885, 0.2867, 0.9764], ["O", 0.8655, 0.2168, 0.8041], ["N", 0.9763, 0.0028, 0.7876], ["O", 0.0126, 0.3378, 0.6028], ["N", 0.2869, 0.7901, 0.3004], ["N", 0.1218, 0.1994, 0.7681], ["O", 0.3419, 0.9312, 0.4849], ["Zn", 0.31, 0.2622, 0.0754], ["O", 0.463, 0.3054, 0.0891], ["Si", 0.4928, 0.3255, 0.4852], ["Si", 0.2449, 0.8157, 0.167], ["Si", 0.1775, 0.5197, 0.4276], ["Zn", 0.4789, 0.2228, 0.2403], ["O", 0.8392, 0.3927, 0.4624], ["N", 0.0512, 0.4624, 0.4133], ["O", 0.2958, 0.1033, 0.0917], ["O", 0.2717, 0.3694, 0.794], ["Si", 0.3783, 0.0198, 0.1583], ["Zn", 0.3855, 0.6725, 0.3285], ["O", 0.9349, 0.6142, 0.8032], ["Si", 0.439, 0.8365, 0.9969], ["O", 0.8957, 0.9166, 0.146], ["O", 0.0078, 0.4243, 0.8843], ["Si", 0.3283, 0.0259, 0.8302], ["O", 0.4872, 0.8873, 0.3263], ["O", 0.1916, 0.2228, 0.4142], ["O", 0.8567, 0.9741, 0.5705], ["Si", 0.8756, 0.0845, 0.8496], ["Zn", 0.9342, 0.8863, 0.6825], ["O", 0.3849, 0.5464, 0.7413], ["Si", 0.6586, 0.1403, 0.4868], ["O", 0.8761, 0.9835, 0.3512], ["N", 0.7958, 0.1166, 0.1757], ["Zn", 0.0759, 0.9064, 0.9099], ["O", 0.453, 0.6584, 0.4854], ["O", 0.838, 0.7538, 0.6658], ["Zn", 0.1361, 0.0446, 0.1363], ["O", 0.7479, 0.0449, 0.8127], ["Zn", 0.7004, 0.2019, 0.7423], ["Zn", 0.4115, 0.1459, 0.6293], ["Zn", 0.566, 0.8936, 0.8257], ["O", 0.6434, 0.4256, 0.1128], ["Si", 0.8638, 0.6286, 0.1367], ["N", 0.1247, 0.8882, 0.1499], ["O", 0.6479, 0.245, 0.9851], ["Si", 0.2628, 0.5041, 0.7887], ["Si", 0.5701, 0.355, 0.0181], ["O", 0.1668, 0.5523, 0.7063], ["O", 0.7369, 0.6761, 0.112], ["O", 0.0989, 0.4657, 0.1482], ["Zn", 0.9891, 0.4838, 0.2703], ["O", 0.7905, 0.1508, 0.4693], ["N", 0.3639, 0.8849, 0.1057], ["N", 0.194, 0.9818, 0.8396], ["O", 0.1893, 0.6286, 0.5086], ["O", 0.5382, 0.4558, 0.4858], ["Zn", 0.6545, 0.1308, 0.1025]]}, "structure_after_r2scan": {"lattice_angstrom": [[11.902, -0.217, 0.105], [-0.217, 11.973, -0.22], [0.105, -0.22, 11.825]], "sites_fractional": [["O", 0.921, 0.5636, 0.0268], ["O", 0.3268, 0.5212, 0.1024], ["Si", 0.9114, 0.5149, 0.8949], ["N", 0.5447, 0.4258, 0.8974], ["O", 0.5494, 0.5774, 0.3078], ["Zn", 0.6876, 0.7019, 0.6625], ["O", 0.3598, 0.0174, 0.6997], ["O", 0.649, 0.1064, 0.6182], ["O", 0.6229, 0.271, 0.4706], ["Si", 0.89, 0.0561, 0.4635], ["O", 0.2338, 0.5572, 0.9138], ["Si", 0.912, 0.166, 0.1087], ["O", 0.0113, 0.119, 0.4707], ["Si", 0.9521, 0.436, 0.5174], ["O", 0.6146, 0.8408, 0.6999], ["Si", 0.1009, 0.0446, 0.7486], ["O", 0.1141, 0.9726, 0.6289], ["Zn", 0.0473, 0.3551, 0.0283], ["Si", 0.8128, 0.9859, 0.2293], ["O", 0.3125, 0.0336, 0.2782], ["Si", 0.2215, 0.2484, 0.83], ["Si", 0.2966, 0.624, 0.0187], ["Si", 0.9947, 0.8328, 0.1133], ["Si", 0.2333, 0.4754, 0.1939], ["O", 0.9902, 0.7988, 0.9805], ["N", 0.6857, 0.9182, 0.244], ["Si", 0.5552, 0.5766, 0.442], ["N", 0.4257, 0.2695, 0.6035], ["N", 0.0391, 0.1606, 0.1708], ["Zn", 0.7134, 0.9589, 0.6529], ["Si", 0.2883, 0.3185, 0.3756], ["N", 0.4234, 0.285, 0.3695], ["O", 0.6728, 0.6242, 0.4989], ["N", 0.8402, 0.5369, 0.2489], ["O", 0.9086, 0.0948, 0.9831], ["N", 0.283, 0.757, 0.6734], ["O", 0.9596, 0.7203, 0.1841], ["O", 0.334, 0.1717, 0.8533], ["Zn", 0.2603, 0.9058, 0.6131], ["Si", 0.9297, 0.6549, 0.6758], ["Zn", 0.9896, 0.3021, 0.761], ["Zn", 0.6519, 0.5589, 0.1925], ["O", 0.598, 0.0664, 0.401], ["Zn", 0.1076, 0.2211, 0.5653], ["Zn", 0.4858, 0.3417, 0.7369], ["Zn", 0.498, 0.5874, 0.8793], ["Si", 0.1731, 0.6691, 0.64], ["N", 0.9083, 0.5613, 0.5703], ["O", 0.2324, 0.5625, 0.3061], ["O", 0.263, 0.3541, 0.2422], ["N", 0.5172, 0.073, 0.1828], ["O", 0.6347, 0.5902, 0.775], ["N", 0.402, 0.7052, 0.9552], ["Zn", 0.0685, 0.1679, 0.3243], ["Si", 0.5734, 0.9867, 0.2892], ["Zn", 0.8045, 0.3923, 0.1674], ["O", 0.5791, 0.8507, 0.003], ["O", 0.2731, 0.4297, 0.4615], ["O", 0.0536, 0.7268, 0.6612], ["O", 0.2232, 0.7024, 0.1025], ["Zn", 0.7181, 0.3947, 0.5608], ["N", 0.8948, 0.3018, 0.074], ["Zn", 0.4041, 0.6545, 0.6333], ["N", 0.7857, 0.4505, 0.8812], ["Zn", 0.7999, 0.3048, 0.943], ["Si", 0.3415, 0.9319, 0.3613], ["Zn", 0.3398, 0.7968, 0.8165], ["N", 0.6552, 0.3645, 0.7035], ["Zn", 0.6836, 0.8164, 0.1183], ["Zn", 0.8158, 0.5719, 0.4231], ["N", 0.4195, 0.9321, 0.8878], ["Si", 0.6672, 0.4626, 0.8122], ["O", 0.1781, 0.2757, 0.9601], ["O", 0.8527, 0.1998, 0.8036], ["N", 0.969, 0.9976, 0.7908], ["O", 0.9971, 0.3443, 0.6038], ["N", 0.2675, 0.8147, 0.3161], ["N", 0.1243, 0.1904, 0.7362], ["O", 0.3305, 0.9827, 0.488], ["Zn", 0.3132, 0.252, 0.0392], ["O", 0.4573, 0.3037, 0.0839], ["Si", 0.4926, 0.3193, 0.4893], ["Si", 0.2383, 0.8229, 0.1741], ["Si", 0.178, 0.5161, 0.4288], ["Zn", 0.479, 0.2309, 0.2314], ["O", 0.8338, 0.3967, 0.452], ["N", 0.0517, 0.4563, 0.4118], ["O", 0.3017, 0.0997, 0.0798], ["O", 0.2662, 0.3695, 0.7843], ["Si", 0.3794, 0.0255, 0.1552], ["Zn", 0.3392, 0.6935, 0.3741], ["O", 0.933, 0.6104, 0.8032], ["Si", 0.4415, 0.8441, 0.0002], ["O", 0.8853, 0.9108, 0.1378], ["O", 0.0082, 0.4199, 0.8777], ["Si", 0.3285, 0.0287, 0.8331], ["O", 0.4735, 0.9029, 0.3329], ["O", 0.1936, 0.2284, 0.4181], ["O", 0.8525, 0.9744, 0.5647], ["Si", 0.8648, 0.0697, 0.8552], ["Zn", 0.9537, 0.8917, 0.6571], ["O", 0.3902, 0.5454, 0.7478], ["Si", 0.6664, 0.146, 0.4883], ["O", 0.886, 0.9863, 0.3444], ["N", 0.7941, 0.1149, 0.1783], ["Zn", 0.0671, 0.9055, 0.9054], ["O", 0.448, 0.6532, 0.4824], ["O", 0.8458, 0.758, 0.669], ["Zn", 0.1386, 0.0496, 0.1258], ["O", 0.739, 0.0141, 0.8316], ["Zn", 0.7097, 0.2185, 0.727], ["Zn", 0.3863, 0.1181, 0.5799], ["Zn", 0.5969, 0.9148, 0.846], ["O", 0.6465, 0.4138, 0.1153], ["Si", 0.8679, 0.6272, 0.1382], ["N", 0.1213, 0.8934, 0.1487], ["O", 0.643, 0.2372, 0.9794], ["Si", 0.2636, 0.5039, 0.7888], ["Si", 0.5699, 0.3495, 0.0153], ["O", 0.1729, 0.5499, 0.7029], ["O", 0.7418, 0.6714, 0.1098], ["O", 0.1075, 0.4647, 0.1458], ["Zn", 0.9925, 0.481, 0.2668], ["O", 0.7985, 0.1539, 0.4613], ["N", 0.3624, 0.8865, 0.1132], ["N", 0.1891, 0.9947, 0.8497], ["O", 0.1921, 0.6318, 0.5056], ["O", 0.5336, 0.4539, 0.4983], ["Zn", 0.6571, 0.1277, 0.0986]]}, "run_times": ["r²SCAN and HSE06 on the channel's crystal in our DFT code (8 atoms): 26 s on 16 vCPUs (Intel Xeon).", "melt, quench and vibrations of the glass with PET-MAD, 6 runs (129 atoms): 1,399 to 3,951 s each on 4 vCPUs (AMD EPYC, Intel Xeon).", "r²SCAN relaxation of the glass in our DFT code, 6 runs (129 atoms): 136 to 1,018 s each on 16 vCPUs (Intel Xeon).", "levels of the glass in our DFT code, once with HSE06 and twice with dielectric-dependent PBE0, 6 runs (129 atoms): 317 to 816 s each on 16 vCPUs (AMD EPYC, Intel Xeon).", "melt and quench of the insulator on the channel with PET-MAD, 10 runs (254 atoms): 746 to 2,133 s each on 16 vCPUs (AMD EPYC, Intel Xeon).", "r²SCAN relaxation of the stack in our DFT code, 10 runs (254 atoms): 187 to 436 s each on 16 vCPUs (AMD EPYC, Intel Xeon)."]}